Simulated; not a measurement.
{"formula": "HgPdF4", "space_group": "P2_1/c", "property": "refractive index and optical absorption", "method": {"name": "r²SCAN by independent particles, moved to HSE06's gap, without excitons, local fields, phonons or spin–orbit coupling", "program": "dft", "known_error": "We have no test on magnets, and in our tests on 54 other crystals with direct gaps over 1.2 eV, it missed the refractive index measured below the gap by 3% on average."}, "notes": ["Spin–orbit coupling, which is left out, may change the gap and this spectrum.", "The onsets share the error of HSE06's gap. In our one test on a magnet of a 4d or 5d metal HSE06's gap was about 2 eV wider than the measured one, and in 44 magnetic insulators of 3d metals it missed by 0.7 eV on average.", "The remaining notes are on the crystal's structure and ground state.", "With spin–orbit coupling a gap in r²SCAN is usually too narrow, so it needn't be nearer the real one than the gap without.", "r²SCAN can choose the wrong magnetic order, or give one to a crystal that really has none."], "caution": "Some of these results are doubtful; see the notes after them.", "values": {"refractive_index_at_long_wavelengths": 1.85, "electronic_permittivity": 3.42, "refractive_index_at_589_nm": 1.92, "refractive_index_at_589_nm_by_polarisation": {"at 6° from a": 1.87, "nearly perpendicular to the ab plane": 1.93, "along b": 1.97}, "birefringence_at_long_wavelengths": 0.074, "birefringence_at_589_nm": 0.097, "abbe_number": null, "onset_of_direct_absorption_at_1_per_μm_eV": 3.09, "onset_above_band_gap_eV": 0.58, "onset_of_direct_absorption_at_10_per_μm_eV": 3.47, "direct_absorption_at_589_nm_per_μm": 0, "efficiency_of_an_ideal_solar_cell_0.5_μm_thick_by_direct_absorption_percent": 5.2}, "structure": {"cell": {"a": 5.493, "b": 5.458, "c": 5.58, "beta": 92.07}, "sites": [["Hg", "2a", 0, 0, 0], ["Pd", "2d", 0.5, 0, 0.5], ["F", "4e", 0.1673, 0.1689, 0.3652], ["F", "4e", 0.3429, 0.6891, 0.3009]], "relaxed_in": "r²SCAN", "starting_structure": "a calculated one from the Materials Project"}, "ground_state": {"method": "r²SCAN", "program": "dft", "energy_above_hull_meV_per_atom": 14, "magnetic_order": "antiferromagnetic"}, "notes_on_the_results": {"notes": ["Every transition is moved up by 1.44 eV, which makes the least direct gap 2.51 eV, as in HSE06. That is also its band gap.", "The transition across r²SCAN's least direct gap, at Γ, is forbidden or nearly so: its Kane energy 2|p|²/m is under 0.01 eV. No transition at that point up to 3.0 eV higher has a mean Kane energy of 1 eV.", "Direct absorption that is under 1 per μm, but can still matter in a thick piece, begins at the least direct gap of 2.51 eV.", "Some polarisation reaches 1 per μm at 2.81 eV, and at 3.32 eV all of them do, a spread of 0.51 eV. The first polarisation lies at 31° from a and the last at 31° from c, 87° apart.", "Up to 10 eV, the mean ε₂, smoothed by 0.1 eV, has peaks of 2.6 at 3.8 eV, 1.8 at 4.9 eV, 2.4 at 6.2 eV and 2.5 at 7.6 eV.", "The mean index rises by 0.0759 from 656 to 486 nm, for an Abbe number of 12.2, which doesn't count, since the crystal absorbs at or near those wavelengths.", "Sunlight (AM1.5G) offers 6.1 mA/cm² above the band gap of 2.51 eV, of which a film 500 nm thick on a mirror, with no reflection at its front, absorbs 2.6. With only the radiative loss of a perfect absorber with that gap, a film's efficiency would be 5.2%. That is as uncertain as the absorption near the edge.", "The shift exceeds the gap that it corrects, so the strength of the absorption near the edge is uncertain. Where that absorption is strong, the index is uncertain too, even at long wavelengths. In a magnet one shift for all transitions is crude, and those within an ion's own shell, which colour many such crystals, are missing. If p, d or f levels of Hg form a band edge, spin–orbit coupling mixes them, which can brighten a weak or forbidden transition, though not one that parity forbids, and can shrink the spread between polarisations.", "The remaining notes are on the crystal's structure and ground state.", "Without a U, the gap in r²SCAN of a compound with moments on an open d shell can be several times too narrow."]}, "run_times": {"this_property": ["HSE06 single point with band energies (12 atoms, 54 k-points, bands at 7 k-points, spin-polarised): 37 s on 16 vCPUs (Intel Xeon).", "r²SCAN single point with independent-particle optics (12 atoms, 250 k-points, 113 bands, k·p interpolation between the k-points, spin-polarised): 90 s on 16 vCPUs (Intel Xeon).", "r²SCAN single point with independent-particle optics (12 atoms, 250 k-points, 1 k-point for the optics, 26 empty bands, spin-polarised): 72 s on 16 vCPUs (Intel Xeon).", "Together these used 53 vCPU-minutes."]}}